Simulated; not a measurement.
{"formula": "GdRhSi3", "space_group": "I4mm", "property": "plasma frequency and Fermi velocity", "method": {"name": "r²SCAN", "program": "The DFT code and BoltzTraP2 26.3.1", "known_error": "In our tests on 28 metals, its plasma frequencies missed the measured ones by 13% in the median and were mostly too high, most of all in the magnets Fe and FeSn, at 1.7 and 2.6 times the measured."}, "notes": ["BoltzTraP2 interpolated the bands from 1904 irreducible k-points. The sums over the Fermi surface are at 300 K, without spin–orbit coupling. The plasma frequency is Drude's, unscreened. All electrons are taken to have one mean free path λ, which isn't calculated. Correlations that make electrons heavier are left out.", "These are the figures of the magnetic order that is given, and can change much with that order.", "The remaining notes are on the crystal's structure and ground state.", "r²SCAN can choose the wrong magnetic order in a metal."], "values": {"plasma_frequency_eV": 3.94, "rms_fermi_velocity_1e5_m_per_s": 5.82, "resistivity_times_mean_free_path_1e-16_ohm_m2": 20.0, "lowest_plasma_frequency_eV": 3.22, "highest_plasma_frequency_eV": 4.25, "resistivity_times_mean_free_path_along_best_axis_1e-16_ohm_m2": 17.7, "resistivity_times_mean_free_path_along_worst_axis_1e-16_ohm_m2": 27.1}, "structure": {"cell": {"a": 4.169, "c": 9.785}, "sites": [["Gd", "2a", 0, 0, 0], ["Rh", "2a", 0, 0, 0.3446], ["Si", "2a", 0, 0, 0.5826], ["Si", "4b", 0, 0.5, 0.2336]], "relaxed_in": "r²SCAN", "starting_structure": "a calculated one from the Open Quantum Materials Database"}, "ground_state": {"method": "r²SCAN", "program": "dft", "energy_above_hull_meV_per_atom": 0, "magnetic_order": "antiferromagnetic"}, "notes_on_the_results": {"notes": ["The plasma frequency is 4.25 eV in the ab plane and 3.22 along c, with a root mean square of 3.94.", "The resistivity times λ is 17.7 × 10⁻¹⁶ Ω m² in the ab plane and 27.1 along c, with a harmonic mean of 20.0."]}, "run_times": {"this_property": ["r²SCAN single point with band energies, 12 runs (10 atoms, 576 k-points, spin-polarised): from 15 s (bands at 56 k-points) to 44 s (bands at 635 k-points) on 16 vCPUs (AMD EPYC), summing to 6.5 min.", "BoltzTraP2, band interpolation and Boltzmann transport, 5 runs (10 atoms, 10 bands): from 7 s (56 irreducible k-points) to 36 s (1,904 irreducible k-points) on 4 vCPUs (AMD EPYC), summing to 82 s.", "Together these used 1.8 vCPU-hours."]}}